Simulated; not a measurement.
{"reaction": "Si(OEt)4 + NH3 → Si(NH2)(OEt)3 + EtOH", "what": "Exchange of OEt in tetraethoxysilane (TEOS) with NH3, in the gas", "ligands": {"OEt": "ethoxo", "NH2": "amido"}, "about": "Each species is calculated as one uncharged molecule in vacuum, in its lowest form found, whatever its form in a real solid, liquid or vapour. Molecules are chosen to fill series, and some have never been made.", "series": ["Exchange of OEt in M(OEt)4 with NH3, in the gas", "Exchange of X in SiX4 with NH3, in the gas", "Exchange of OEt in Si(OEt)4 with a co-reactant, in the gas"], "method": {"program": "The DFT code, in Gaussian basis sets, with all electrons and scalar relativity (X2C).", "structures": "Shapes, conformers and spins were searched with the learned potential OrbMol-v2. The lowest few of each spin were then relaxed in PBE0-D3(BJ), which also gave the harmonic vibrations. That used x2c-TZVPPall on C and H, and the energies' basis on other atoms.", "energies": "Single points on those structures, each with a search for lower electronic states, in x2c-TZVPPall (quadruple zeta from K on) with added diffuse functions, and with no counterpoise correction. Open shells are unrestricted, and so is a singlet where that lowers it. Each species has the spin that is lowest in ωB97M-V, which is the main method. ωB97M(2) is a double hybrid.", "CCSD(T)": "On restricted Hartree–Fock orbitals, in x2c-TZVPPall, plus MP2's change on going to x2c-QZVPPall with added diffuse functions. Hf to Hg instead have cc-pwCVTZ-PP and cc-pwCVQZ-PP, with core potentials. The valence is correlated, with any shells just under it, and the rest is frozen. It isn't extrapolated to a complete basis.", "thermal_terms": "An ideal gas at 1 bar, of rigid rotors with PBE0-D3(BJ)'s unscaled harmonic vibrations. The entropy of modes under about 100 cm⁻¹ is damped by Grimme's formula. Only one conformer counts, so entropies and free energies of floppy molecules are rough. All the methods share these terms, and the spin–orbit shift.", "charges_and_bond_orders": "Intrinsic charges and spin populations come from the DFT code's own form of intrinsic atomic orbitals, and bond orders are Wiberg–Mayer indices in similar orbitals.", "spin_orbit_coupling": "Only degenerate radicals' first-order lowering is counted, from their PBE0 orbitals, or for a free atom from the DFT code's built-in PBE atom."}, "check_against_measurements": "This reaction counts as unchecked, as the check had too few cases like it. On 30 measured exchange enthalpies (nearly all the mean, per ligand, of replacing all of a centre's halides, methyls or hydrides with HF or water), ωB97M-V is off by a mean of 5 kJ/mol (11%), and passes the marks that were set beforehand.", "check_of_the_search": "Of 139 random reactions that were searched again, with 2.5 times the effort and other random starts, 0 of 263 species and 2 of 32 saddles came out over 4 kJ/mol lower. The largest fall in a barrier was 41 kJ/mol (13%). The reaction enthalpies moved by a mean of 0.1 kJ/mol (0.04%). That leaves out 1 whose repeat hadn't ended.", "products_less_reactants": {"enthalpy_at_298_K_kJ_per_mol": {"ωB97M-V": 51.6, "PBE0-D3(BJ)": 48.1, "r²SCAN-D4": 52.7, "ωB97M(2)": 51.3, "CCSD(T)": 53.8}, "agreement": "The 5 values agree on its sign. They span 6 kJ/mol, or 11% of ωB97M-V's.", "its_parts_kJ_per_mol": {"ωB97M-V electronic energy": 53.4, "spin–orbit shift": 0.0, "PBE0-D3(BJ) zero-point energy": -0.1, "heating to 298 K": -1.8}, "PBE0-D3(BJ)_entropy_at_298_K_J_per_mol_K": 53, "ωB97M-V_Gibbs_energy_at_1_bar_kJ_per_mol": {"298 K": 36, "500 K": 23, "700 K": 10}, "D3(BJ)_dispersion's_part_of_PBE0's_value_kJ_per_mol": 6.4}, "barrier": {"path": "One step, in the reactant's spin, in which one molecule of the co-reactant binds to the centre, and passes a hydrogen to the leaving ligand's donor atom. No other mechanism was searched, and one may be faster. Any complex of the two reactants isn't calculated here. Where a Lewis acid meets a base such as NH3 or H2O, the barrier from their complex can be higher by 100 kJ/mol or more.", "search": "It's the lowest found in 48 tries with the learned potential OrbMol-v2, refined in PBE0-D3(BJ). Only the potential's own saddle, which lies close by, was followed downhill to both sides.", "check_against_measurements": "This kind of step is unchecked, as the check had no such case. A check on 9 measured activation energies (of β-hydride elimination from alkyls of B, Al and Ga, and of the decay of SiH4, Si2H6 and GeH4) missed its marks, as only 5 gave a saddle in PBE0. With ωB97M-V added for such saddles, 9 of the same cases give one, and ωB97M-V is off by a mean of 10 kJ/mol (6.3%), and most on Si2H6, whose saddle lies under its products. Its changes between like molecules are 83% off, and too few are clear for a verdict.", "from_the_separate_reactants_to_the_saddle_without_tunnelling": {"enthalpy_at_298_K_kJ_per_mol": {"ωB97M-V": 117.6, "PBE0-D3(BJ)": 107.8, "r²SCAN-D4": 107.1, "ωB97M(2)": 120.7, "CCSD(T)": 123.5}, "agreement": "The 5 values agree on its sign. They span 16 kJ/mol, or 14% of ωB97M-V's.", "its_parts_kJ_per_mol": {"ωB97M-V electronic energy": 125.1, "spin–orbit shift": 0.0, "PBE0-D3(BJ) zero-point energy": -1.6, "heating to 298 K": -6.0}, "PBE0-D3(BJ)_entropy_at_298_K_J_per_mol_K": -160, "ωB97M-V_Gibbs_energy_at_1_bar_kJ_per_mol": {"298 K": 165, "500 K": 198, "700 K": 229}, "D3(BJ)_dispersion's_part_of_PBE0's_value_kJ_per_mol": -13.0}, "saddle_in_PBE0-D3(BJ)": {"imaginary_wavenumber_cm⁻¹": 1100, "breaking": [{"bond": "N–H", "length_Å": 1.26, "order": 0.45}, {"bond": "Si–O", "length_Å": 1.972, "order": 0.38}], "forming": [{"bond": "O–H", "length_Å": 1.212, "order": 0.39}, {"bond": "Si–N", "length_Å": 1.866, "order": 0.57}], "moving_hydrogen's_intrinsic_charge_e": 0.35, "centre's_intrinsic_charge_e": 1.71, "atoms_Å": "Si 0.000 0.000 0.000; C -0.881 -3.318 0.388; C -1.730 -2.169 -0.108; O -0.944 -1.153 -0.683; H -0.216 -2.989 1.188; H -0.269 -3.720 -0.420; H -1.513 -4.120 0.776; H -2.333 -1.766 0.709; H -2.409 -2.517 -0.892; C 0.074 0.619 3.758; C -0.520 -0.534 2.979; O -0.978 -0.142 1.707; H 0.395 0.287 4.748; H 0.941 1.023 3.233; H -0.660 1.418 3.895; H 0.231 -1.317 2.853; H -1.366 -0.965 3.526; C 2.836 -1.849 -0.213; C 2.661 -0.474 0.390; O 1.352 -0.284 0.891; H 2.596 -2.625 0.516; H 2.180 -1.969 -1.077; H 3.867 -1.992 -0.542; H 3.335 -0.345 1.242; H 2.896 0.293 -0.351; C 1.200 1.088 -3.665; C 0.171 0.674 -2.639; O 0.793 0.472 -1.403; H 1.962 0.313 -3.770; H 0.734 1.248 -4.639; H 1.697 2.012 -3.362; H -0.602 1.456 -2.564; H -0.340 -0.241 -2.959; N -0.892 1.613 0.289; H -1.171 1.002 1.355; H -1.642 1.810 -0.360; H -0.272 2.411 0.319"}}, "rates": {"method": "Transition-state theory for this one path, with no tunnelling or recrossing, for a free precursor molecule in 100 Pa of the co-reactant. It's capped where the step or its reverse would outrun the collisions of hard spheres 5 Å across. Where the two bind by over about 90 kJ/mol, most of the precursor can be held as their complex, and reacts more slowly than this. It's the forward rate alone, in the high-pressure limit, so a small molecule at a reactor's pressure can be far slower, and a surface far faster. The rates aren't checked against measurements, and an error of 10 kJ/mol changes one 8-fold at 300 °C. The methods share their entropies, whose error can be tenfold too, and isn't in the spread.", "200 °C": {"log10_of_the_rate_per_s": {"ωB97M-V": -11.3, "PBE0-D3(BJ)": -10.3, "r²SCAN-D4": -10.2, "ωB97M(2)": -11.7, "CCSD(T)": -12.0}, "spread_across_methods_in_powers_of_ten": 1.8, "in_ωB97M-V": {"set_by": "the saddle", "ΔH_kJ_per_mol": 118, "log10_of_the_prefactor_of_exp(−ΔH/RT)_per_s": 1.7}}, "300 °C": {"log10_of_the_rate_per_s": {"ωB97M-V": -9.0, "PBE0-D3(BJ)": -8.1, "r²SCAN-D4": -8.0, "ωB97M(2)": -9.3, "CCSD(T)": -9.5}, "spread_across_methods_in_powers_of_ten": 1.5, "in_ωB97M-V": {"set_by": "the saddle", "ΔH_kJ_per_mol": 119, "log10_of_the_prefactor_of_exp(−ΔH/RT)_per_s": 1.8}}, "400 °C": {"log10_of_the_rate_per_s": {"ωB97M-V": -7.3, "PBE0-D3(BJ)": -6.5, "r²SCAN-D4": -6.5, "ωB97M(2)": -7.5, "CCSD(T)": -7.7}, "spread_across_methods_in_powers_of_ten": 1.3, "in_ωB97M-V": {"set_by": "the saddle", "ΔH_kJ_per_mol": 120, "log10_of_the_prefactor_of_exp(−ΔH/RT)_per_s": 2.0}}}, "species": [{"species": "Si(OEt)4", "name": "tetraethoxysilane (TEOS)", "formula": "C8H20O4Si", "spin": "singlet", "starts_relaxed": {"by the learned potential": 56, "by DFT, until clearly higher": 2}, "in_PBE0-D3(BJ)": {"bonds_to_the_centre": [{"ligand": "OEt", "count": 4, "distances_Å": {"Si–O": 1.626}, "bond_order": 0.77, "relaxed_force_constant_N_per_m": 489, "ligand's_intrinsic_charge_e": -0.45}], "angles_degrees": {"O–Si–O": [106, 116]}, "centre's_charge_e": {"intrinsic": 1.79, "Bader": 3.27}, "dipole_moment_D": 0.0, "highest_filled_level_eV": -7.91, "orbital_gap_eV": 7.79, "zero_point_energy_kJ_per_mol": 752.5, "entropy_at_298_K_J_per_mol_K": 553, "strongest_harmonic_infrared_bands_[cm⁻¹,km/mol]": [[1110, 154], [1158, 882], [1197, 378], [3045, 242], [3130, 239]], "atoms_Å": "Si 0.000 0.000 0.000; C -1.758 -2.895 0.261; C -2.169 -1.579 -0.359; O -1.061 -0.865 -0.877; H -1.094 -2.735 1.112; H -1.236 -3.518 -0.467; H -2.639 -3.437 0.611; H -2.694 -0.959 0.374; H -2.849 -1.749 -1.197; C 0.301 2.648 2.104; C -0.336 1.300 2.350; O -0.865 0.736 1.164; H 0.659 3.073 3.044; H 1.149 2.560 1.422; H -0.419 3.341 1.665; H 0.389 0.610 2.792; H -1.172 1.396 3.048; C 2.075 -2.613 -0.633; C 2.338 -1.355 0.162; O 1.159 -0.848 0.762; H 1.633 -3.384 0.000; H 1.391 -2.417 -1.460; H 3.010 -3.000 -1.045; H 3.038 -1.558 0.975; H 2.783 -0.586 -0.477; C -0.607 2.862 -1.730; C 0.167 1.634 -2.152; O 0.766 0.978 -1.049; H 0.041 3.563 -1.201; H -1.019 3.367 -2.607; H -1.433 2.595 -1.069; H -0.486 0.935 -2.683; H 0.980 1.910 -2.828"}}, {"species": "NH3", "name": "ammonia", "formula": "H3N", "smiles": "N", "spin": "singlet"}, {"species": "Si(NH2)(OEt)3", "name": "aminotriethoxysilane", "formula": "C6H17NO3Si", "spin": "singlet", "starts_relaxed": {"by the learned potential": 48, "by DFT, until clearly higher": 3}, "in_PBE0-D3(BJ)": {"bonds_to_the_centre": [{"ligand": "NH2", "count": 1, "distances_Å": {"Si–N": 1.699}, "bond_order": 0.87, "relaxed_force_constant_N_per_m": 420, "ligand's_intrinsic_charge_e": -0.37}, {"ligand": "OEt", "count": 3, "distances_Å": {"Si–O": 1.631}, "bond_order": 0.77, "relaxed_force_constant_N_per_m": 478, "ligand's_intrinsic_charge_e": -0.46}], "angles_degrees": {"N–Si–O": [103, 110, 116], "O–Si–O": [104, 110, 114]}, "centre's_charge_e": {"intrinsic": 1.75, "Bader": 3.25}, "dipole_moment_D": 0.67, "highest_filled_level_eV": -7.3, "orbital_gap_eV": 7.11, "zero_point_energy_kJ_per_mol": 632.6, "entropy_at_298_K_J_per_mol_K": 528, "strongest_harmonic_infrared_bands_[cm⁻¹,km/mol]": [[366, 142], [1154, 546], [1195, 110], [1206, 139], [3130, 184]], "atoms_Å": "Si 0.000 0.000 0.000; N -1.270 -0.231 1.104; H -2.133 -0.633 0.780; H -1.084 -0.476 2.061; C 0.421 1.459 -3.098; C -0.169 0.127 -2.693; O -0.779 0.186 -1.420; H 0.846 1.397 -4.102; H 1.214 1.759 -2.410; H -0.347 2.235 -3.096; H -0.945 -0.172 -3.403; H 0.601 -0.651 -2.704; C 3.232 -0.867 -1.145; C 2.469 -1.173 0.122; O 1.074 -1.220 -0.106; H 2.977 0.127 -1.517; H 3.001 -1.599 -1.921; H 4.307 -0.894 -0.957; H 2.759 -2.153 0.510; H 2.700 -0.427 0.887; C 1.474 3.494 1.148; C 0.381 2.585 0.646; O 0.909 1.289 0.435; H 1.880 3.122 2.090; H 1.086 4.501 1.312; H 2.288 3.552 0.424; H -0.443 2.535 1.365; H -0.032 2.970 -0.294"}}, {"species": "EtOH", "name": "ethanol", "formula": "C2H6O", "smiles": "CCO", "spin": "singlet"}], "run_times": ["search over shapes, conformers and spins, with the learned potential OrbMol-v2, 4 runs (4 to 33 atoms): 11 to 231 s each on 4 vCPUs (AMD EPYC).", "PBE0-D3(BJ) relaxations and vibrations, in the DFT code, 2 runs (28 to 33 atoms): 87 to 114 s each on 16 vCPUs (AMD EPYC).", "single points in four functionals, with PBE0's charges and bond orders, in the DFT code, 3 runs (28 to 37 atoms): 66 to 112 s each on 16 vCPUs (AMD EPYC).", "PBE0-D3(BJ) relaxations and vibrations, in the DFT code, 2 runs (4 to 9 atoms): 7 to 13 s each on 4 vCPUs (AMD EPYC).", "single points in four functionals, with PBE0's charges and bond orders, in the DFT code, 2 runs (4 to 9 atoms): 15 to 28 s each on 4 vCPUs (AMD EPYC).", "CCSD(T) in a triple-zeta basis, and MP2 in a quadruple-zeta one, in the DFT code, 2 runs (28 to 33 atoms): 36 to 48 s each on one H200.", "CCSD(T) in a triple-zeta basis, and MP2 in a quadruple-zeta one, in the DFT code (4 atoms): 3 s on 4 vCPUs (AMD EPYC).", "CCSD(T) in a triple-zeta basis, and MP2 in a quadruple-zeta one, in the DFT code (9 atoms): 7 s on 8 vCPUs (AMD EPYC).", "search for the saddle point, with the learned potential OrbMol-v2 (37 atoms): 1,155 s on 4 vCPUs (AMD EPYC).", "PBE0-D3(BJ) saddle search and vibrations, in the DFT code (37 atoms): 149 s on 16 vCPUs (AMD EPYC).", "CCSD(T) in a triple-zeta basis, and MP2 in a quadruple-zeta one, in the DFT code (37 atoms): 85 s on one H100."]}